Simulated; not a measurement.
{"formula": "SrAl4O7", "space_group": "Pmn2_1", "property": "surface energy and band edges", "of": {"face": "(1 0 0)", "termination": "half a plane of SrO, with Al at 1.51 Å beneath it as cut"}, "method": {"name": "r²SCAN on a slab, with HSE06 for the band edges that are marked so", "program": "dft", "known_error": "In our tests on ten faces, ionisation energies were on average 0.4 eV off in HSE06 and 0.8 in r²SCAN, and up to 1.1 and 1.7 too low (MgO), and seven faces' affinities 0.3 and 0.4 eV off on average, and up to 0.9 and 1.2; the surface energy is untested."}, "notes": ["The cut parts groups that share a corner in the crystal, and leaves the bridging O on only one of them. Such a face may bond again in a way that wasn't found, and lie much lower.", "The band edges are the crystal's own, and leave out the face's states in the gap.", "The cut leaves half of one plane on each side, and a face that ends in a whole plane can have very different values.", "The cut breaks 8.0 Sr–O (2.68 to 2.82 Å) and 4.0 Al–O (1.73 Å) bonds per nm², for the two new faces together.", "The slab is bare and stoichiometric. A learned potential (PET-OMat) chose its cut and starting positions, from which r²SCAN relaxed it, with its middle held. A reconstruction may have been missed.", "The remaining notes are on the crystal's structure and ground state.", "The gap in r²SCAN is typically 20 to 30% too narrow, by our tests."], "structure": {"cell": {"a": 12.759, "b": 5.13, "c": 4.879}, "sites": [["Sr", "2a", 0, 0.1382, 0], ["Al", "4b", 0.1186, 0.6739, 0.4429], ["Al", "4b", 0.249, 0.1751, 0.4315], ["O", "2a", 0, 0.794, 0.327], ["O", "4b", 0.1312, 0.7431, 0.7907], ["O", "4b", 0.1349, 0.3459, 0.3608], ["O", "4b", 0.2235, 0.8589, 0.2882]], "relaxed_in": "r²SCAN", "starting_structure": "a calculated one from the Alexandria database", "slab": {"atoms": 96, "thickness_A": 25.5, "surface_cell": {"a": 5.13, "b": 9.76, "gamma": 90.0}}}, "values": {"surface_energy_J_per_m2": 1.5, "ionisation_energy_eV": 6.55, "electron_affinity_eV": 1.77, "ionisation_energy_hse06_eV": 7.34, "electron_affinity_hse06_eV": 1.57, "gap_at_face_eV": 3.01, "filled_surface_states_above_valence_top_eV": 1.5, "empty_surface_states_below_conduction_bottom_eV": 0.29, "tensile_surface_stress_averaged_over_directions_N_per_m": -1.0, "outer_atoms_move_out_from_slab_middle_A": {"Sr": -0.25, "O": 0.15}}, "ground_state": {"method": "r²SCAN", "program": "dft", "energy_above_hull_meV_per_atom": 81, "magnetic_order": "none"}, "notes_on_the_results": {"notes": ["Another cut of this face gives 1.38 J/m², as the mean of its two sides.", "The remaining notes are on the crystal's structure and ground state.", "Another structure of this formula, a measured one (COD 9007445) in space group C2/c, lies 68 meV per atom below the crystal."]}, "run_times": {"this_property": ["The learned potential PET-OMat, first guess at the structure, which DFT may not use (24 atoms): 9 s on 4 vCPUs (AMD EPYC).", "The learned potential PET-OMat, screening and relaxations of candidate slabs, 5 runs: from 98 s (at most 128 atoms, 1 face) to 14 min (at most 128 atoms, 13 faces) on 16 vCPUs (AMD EPYC), summing to 31 min.", "r²SCAN single point, 12 runs: from 7 s (24 atoms, 20 k-points, cell with vacuum) to 7.1 min (120 atoms, 40 k-points, cell with vacuum) on 16 vCPUs, summing to 15 min.", "r²SCAN single point, 7 runs: from 18 s (24 atoms, 9 k-points, cell with vacuum) to 45 s (24 atoms, 70 k-points) on 4 vCPUs (Intel Xeon), summing to 3.6 min.", "r²SCAN relaxation in a fixed cell, 7 runs (cell with vacuum): from 13 s (24 atoms, 16 k-points, 5 steps) to 88 s (120 atoms, 4 k-points, 8 steps) on 16 vCPUs, summing to 6.5 min.", "r²SCAN single point with band energies, 3 runs (cell with vacuum): from 79 s (48 atoms, 20 k-points, bands at 38 k-points) to 4.7 min (120 atoms, 10 k-points, bands at 18 k-points) on 16 vCPUs (Intel Xeon), summing to 8.6 min.", "r²SCAN single point with band energies, 2 runs (24 atoms, bands at 1 k-point): 12 s (18 k-points) and 15 s (24 k-points) on 4 vCPUs (Intel Xeon).", "HSE06 single point, 4 runs: from 7 s (24 atoms, 18 k-points) to 2.6 min (72 atoms, 3 k-points, cell with vacuum) on 16 vCPUs, summing to 5.0 min.", "Together these used 18 vCPU-hours.", "These runs were for 5 cuts of its faces together."]}}